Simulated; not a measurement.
{"formula": "C12H19NOZn", "space_group": "P-1", "property": "electric field gradients and quadrupole couplings", "method": {"name": "r²SCAN+rVV10", "program": "dft", "known_error": "In our tests on 74 crystals, 83 quadrupole couplings of various elements lay typically 10% from the measured ones, and within 25% four times in five, though small ones can be far off."}, "notes": ["The gradients are for atoms at rest. Vzz is the tensor's principal value of largest size. A coupling is the size of eQVzz/h, for the isotope's tabulated quadrupole moment Q (Stone, IAEA, INDC(NDS)-0833, 2021). A site's number counts its element's sites in the structure's order.", "Our tests had no ²H, and no ¹⁴N in a molecule. Where water or a CH₃, NH₃ or NH₄ group turns, a measured coupling is an average, and can be far smaller.", "The remaining notes are on the crystal's structure and ground state.", "In a crystal of molecules, the gap in r²SCAN+rVV10 was typically 35 to 45% narrower than by G₀W₀ in our tests."], "caution": "Some of these results are doubtful; see the notes after them.", "structure": {"cell": {"a": 8.887, "b": 8.949, "c": 9.297, "alpha": 96.12, "beta": 114.89, "gamma": 114.07}, "sites": [["N", "2i", 0.1796, 0.4323, 0.2183], ["H", "2i", 0.0086, 0.2752, 0.7471], ["H", "2i", 0.0647, 0.1524, 0.3131], ["H", "2i", 0.1127, 0.788, 0.7492], ["H", "2i", 0.1303, 0.9288, 0.1218], ["H", "2i", 0.1352, 0.0049, 0.4293], ["H", "2i", 0.1543, 0.9761, 0.883], ["H", "2i", 0.1694, 0.2489, 0.6221], ["H", "2i", 0.1752, 0.5381, 0.6559], ["H", "2i", 0.19, 0.6915, 0.5546], ["H", "2i", 0.2547, 0.5839, 0.9254], ["H", "2i", 0.2938, 0.9636, 0.5894], ["H", "2i", 0.299, 0.1925, 0.79], ["H", "2i", 0.3414, 0.0213, 0.4302], ["H", "2i", 0.3409, 0.7672, 0.3352], ["H", "2i", 0.3965, 0.4105, 0.7931], ["H", "2i", 0.4048, 0.8113, 0.1819], ["H", "2i", 0.4268, 0.8451, 0.8711], ["H", "2i", 0.4512, 0.1263, 0.2409], ["H", "2i", 0.4625, 0.2783, 0.136], ["Zn", "2i", 0.3347, 0.52, 0.4847], ["C", "2i", 0.0197, 0.7946, 0.0477], ["C", "2i", 0.042, 0.2667, 0.1221], ["C", "2i", 0.0463, 0.8443, 0.7957], ["C", "2i", 0.0579, 0.3189, 0.88], ["C", "2i", 0.1946, 0.4906, 0.9786], ["C", "2i", 0.2523, 0.5442, 0.148], ["C", "2i", 0.2719, 0.6344, 0.6264], ["C", "2i", 0.2859, 0.0448, 0.5098], ["C", "2i", 0.3124, 0.2747, 0.7121], ["C", "2i", 0.3936, 0.7281, 0.2592], ["C", "2i", 0.4035, 0.2377, 0.6163], ["C", "2i", 0.4537, 0.7753, 0.7882], ["O", "2i", 0.4152, 0.3414, 0.5132]], "relaxed_in": "r²SCAN+rVV10", "starting_structure": "a measured one from the Crystallography Open Database"}, "values": {"sites": {"N": {"Vzz_1e21_V_per_m2": -6.52, "asymmetry": 0.01, "Vzz_axis": "at 60° to its shortest bond (to C)", "isotope": "14N", "quadrupole_coupling_size_MHz": 3.22, "highest_NQR_line_MHz": 2.43}, "H1": {"Vzz_1e21_V_per_m2": 2.87, "asymmetry": 0.04, "isotope": "2H", "quadrupole_coupling_size_MHz": 0.199, "highest_NQR_line_MHz": 0.151}, "H2": {"Vzz_1e21_V_per_m2": 2.79, "asymmetry": 0.02, "isotope": "2H", "quadrupole_coupling_size_MHz": 0.193, "highest_NQR_line_MHz": 0.145}, "H3": {"Vzz_1e21_V_per_m2": 2.71, "asymmetry": 0.03, "isotope": "2H", "quadrupole_coupling_size_MHz": 0.187, "highest_NQR_line_MHz": 0.142}, "H4": {"Vzz_1e21_V_per_m2": 2.87, "asymmetry": 0.07, "isotope": "2H", "quadrupole_coupling_size_MHz": 0.199, "highest_NQR_line_MHz": 0.152}, "H5": {"Vzz_1e21_V_per_m2": 2.83, "asymmetry": 0.03, "isotope": "2H", "quadrupole_coupling_size_MHz": 0.195, "highest_NQR_line_MHz": 0.148}, "H6": {"Vzz_1e21_V_per_m2": 2.82, "asymmetry": 0.05, "isotope": "2H", "quadrupole_coupling_size_MHz": 0.195, "highest_NQR_line_MHz": 0.148}, "H7": {"Vzz_1e21_V_per_m2": 2.8, "asymmetry": 0.03, "isotope": "2H", "quadrupole_coupling_size_MHz": 0.194, "highest_NQR_line_MHz": 0.147}, "H8": {"Vzz_1e21_V_per_m2": 2.87, "asymmetry": 0.08, "isotope": "2H", "quadrupole_coupling_size_MHz": 0.198, "highest_NQR_line_MHz": 0.152}, "H9": {"Vzz_1e21_V_per_m2": 2.86, "asymmetry": 0.07, "isotope": "2H", "quadrupole_coupling_size_MHz": 0.198, "highest_NQR_line_MHz": 0.152}, "H10": {"Vzz_1e21_V_per_m2": 2.87, "asymmetry": 0.07, "isotope": "2H", "quadrupole_coupling_size_MHz": 0.198, "highest_NQR_line_MHz": 0.152}, "H11": {"Vzz_1e21_V_per_m2": 2.78, "asymmetry": 0.03, "isotope": "2H", "quadrupole_coupling_size_MHz": 0.192, "highest_NQR_line_MHz": 0.145}, "H12": {"Vzz_1e21_V_per_m2": 2.81, "asymmetry": 0.02, "isotope": "2H", "quadrupole_coupling_size_MHz": 0.194, "highest_NQR_line_MHz": 0.147}, "H13": {"Vzz_1e21_V_per_m2": 2.81, "asymmetry": 0.03, "isotope": "2H", "quadrupole_coupling_size_MHz": 0.194, "highest_NQR_line_MHz": 0.147}, "H14": {"Vzz_1e21_V_per_m2": 2.69, "asymmetry": 0.02, "isotope": "2H", "quadrupole_coupling_size_MHz": 0.186, "highest_NQR_line_MHz": 0.141}, "H15": {"Vzz_1e21_V_per_m2": 2.8, "asymmetry": 0.03, "isotope": "2H", "quadrupole_coupling_size_MHz": 0.193, "highest_NQR_line_MHz": 0.146}, "H16": {"Vzz_1e21_V_per_m2": 2.74, "asymmetry": 0.04, "isotope": "2H", "quadrupole_coupling_size_MHz": 0.189, "highest_NQR_line_MHz": 0.144}, "H17": {"Vzz_1e21_V_per_m2": 2.7, "asymmetry": 0.02, "isotope": "2H", "quadrupole_coupling_size_MHz": 0.187, "highest_NQR_line_MHz": 0.141}, "H18": {"Vzz_1e21_V_per_m2": 2.83, "asymmetry": 0.02, "isotope": "2H", "quadrupole_coupling_size_MHz": 0.195, "highest_NQR_line_MHz": 0.148}, "H19": {"Vzz_1e21_V_per_m2": 2.77, "asymmetry": 0.02, "isotope": "2H", "quadrupole_coupling_size_MHz": 0.191, "highest_NQR_line_MHz": 0.145}, "Zn": {"Vzz_1e21_V_per_m2": -12.6, "asymmetry": 0.24, "isotope": "67Zn", "quadrupole_coupling_size_MHz": 37.2, "highest_NQR_line_MHz": 11.0}, "C1": {"Vzz_1e21_V_per_m2": 2.42, "asymmetry": 0.19}, "C2": {"Vzz_1e21_V_per_m2": 3.1, "asymmetry": 0.7}, "C3": {"Vzz_1e21_V_per_m2": 0.84, "asymmetry": 0.26}, "C4": {"Vzz_1e21_V_per_m2": 3.88, "asymmetry": 0.1}, "C5": {"Vzz_1e21_V_per_m2": 2.56, "asymmetry": 0.15}, "C6": {"Vzz_1e21_V_per_m2": 3.08, "asymmetry": 0.74}, "C7": {"Vzz_1e21_V_per_m2": -1.76, "asymmetry": 0.51}, "C8": {"Vzz_1e21_V_per_m2": 0.24, "asymmetry": 0.59}, "C9": {"Vzz_1e21_V_per_m2": 0.21, "asymmetry": 0.94}, "C10": {"Vzz_1e21_V_per_m2": 0.54, "asymmetry": 0.64}, "C11": {"Vzz_1e21_V_per_m2": 2.39, "asymmetry": 0.33}, "C12": {"Vzz_1e21_V_per_m2": 0.25, "asymmetry": 0.27}, "O": {"Vzz_1e21_V_per_m2": 15.7, "asymmetry": 0.44, "isotope": "17O", "quadrupole_coupling_size_MHz": 9.74, "highest_NQR_line_MHz": 2.82}}}, "ground_state": {"method": "r²SCAN+rVV10", "program": "dft", "energy_above_hull_meV_per_atom": 121, "magnetic_order": "none"}, "notes_on_the_results": {"notes": ["By Löwdin's projections, N's p orbital along the axis of Vzz holds 1.59 electrons, and the two across it 1.21 each on average. These counts move charge from anions to cations, so they compare only between sites with like neighbours, and to about 0.03 electron. In our tests such counts followed large changes of a gradient, but not always those of about 10%.", "Where the asymmetry is near 1, Vzz's sign and axis say little.", "The remaining notes are on the crystal's structure and ground state.", "Its volume ends 7% smaller than in the measured structure from which it began. The calculation leaves out thermal and zero-point expansion.", "The crystal's relaxation began in space group P1 with 68 atoms in the primitive cell, and ended within 0.03 Å of the higher symmetry of space group P-1."]}, "run_times": {"this_property": ["r²SCAN+rVV10 single point with electric field gradients (68 atoms, 80 k-points): 40 s on 16 vCPUs (AMD EPYC).", "r²SCAN+rVV10 single point (68 atoms, 80 k-points): 55 s on 16 vCPUs (AMD EPYC).", "Together these used 25 vCPU-minutes."]}}